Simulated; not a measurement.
{"material": "amorphous Be₀.₅Zr₀.₅O₁.₀₉N₀.₂₇ on monolayer WS₂", "family": "amorphous insulators on monolayer channels", "design": {"channel": "WS2", "host": "Zr", "guest": "Be", "share": 0.5, "nitrogen": 0.2}, "what": "one periodic stack of amorphous Be₀.₅Zr₀.₅O₁.₀₉N₀.₂₇ and monolayer WS₂, with two interfaces", "formula": "Be28W12Zr28H8N16O64S24", "method": "A stack is periodic, with one perfect trigonal prismatic sheet of 12 formula units between the two faces of a film of the insulator. The film was melted and quenched alone by the learned potential PET-MAD, with every mass set to 25 u, and four hydrogens on each face, which extra anions balance (two H₂O in an oxide). Restraints kept it within 21 Å, the anions apart, and each hydrogen on an anion near its face. That potential, with D3's dispersion, laid the sheet on the film and set the stack's height. Then r²SCAN+rVV10 relaxed its atoms for up to about eight steps at Γ, and r²SCAN at one other k-point lined up the sheet and the film's middle by the potentials at their atoms. The insulator's edges are medians over 6 cells of the glass alone, which PET-MAD quenched and r²SCAN relaxed. They are from PBE0 with 1/ε∞ of exact exchange, in one snapshot of PET-MAD's zero-point and 300 K vibrations. The sheet is cut from the 2H crystal, as r²SCAN+rVV10 relaxes that. Its edges are the free sheet's in HSE06, each moved as spin–orbit coupling moves r²SCAN's. The code is our DFT code, but for the crystal, the spin–orbit shifts and the glass's ε∞, which are VASP's.", "check_against_measurements": {"summary": "This method failed its check, against 20 barriers for holes by photoemission on MoS₂ and WS₂ of one or more layers. A change of insulator was 1.31 eV off (root mean square), where 0.5 was allowed and predicting no change gives 1.28. The values were 1.0 eV off, and the worst, one each of TiO₂ and ZnO, 2.5 eV. Three changes of channel on silica were 0.95 eV off, against 0.57. Six conduction edges by internal photoemission were from 0.4 eV too low to 1.4 eV too high. These figures are from before hydrogen was tethered to the anions in the melt. The channel's gap, which the barrier for electrons subtracts, is unchecked, as are the density, the permittivity and the bonds.", "properties": {}}, "caveats": ["The barriers rest on the dipoles of the film's faces, which the potential and the assumed amount of hydrogen set, and the standard errors leave that out. The potential feels no long-range field, and nothing keeps a film unpolarised. So a stack's barriers are for the film's middle, between faces whose own can differ by 2 eV. An insulator that is grown on a sheet may meet it quite differently, and its screening of the sheet's gap isn't included.", "A stack has a gap if r²SCAN gives it over 0.3 eV at its one k-point. The others are averaged in, and the mean is unsound if they are the majority.", "By our own rule, a cell is partly crystallised if its cations' strongest Bragg peak is over half a perfect crystal's. Glassy ones have 0.15 to 0.4 of it, and some lie between.", "The hybrid's gaps of these glasses can miss those of real films by about 2 eV either way. Silica's is 9.9 eV against a measured 8.9 (Afanas'ev and Stesmans, 2000).", "The quick quench leaves defects in some films, such as molecules of water, or silicon with under four anions."], "against_photoemission": "This very pair wasn't compared. In the check's ZrO₂ on monolayer WS₂, the barrier for holes is 0.57 eV below one group's measured value. Nitrogen moves the valence edge, and this design may miss by another amount.", "this_stack": {"electron_barrier_ev": 1.789, "hole_barrier_ev": 0.739, "r2scan_gap_at_one_k_point_ev": 1.945}, "mean_of_all_stacks": {"electron_barrier_ev": 1.713, "hole_barrier_ev": 0.813, "percent_with_a_gap": 100.0}, "partly_crystallised": false, "strongest_bragg_peak_of_the_cations": 0.177, "closest_pair_across_without_hydrogen": {"atoms": "S–O", "angstrom": 2.94}, "hydrogens_on_no_anion": 0, "oxygens_with_two_or_more_hydrogens": 0, "quench_ps": 15.0, "structure_from_learned_potential": {"lattice_angstrom": [[10.97, 0.0, 0.0], [-5.485, 9.5, 0.0], [0.0, 0.0, 23.605]], "sites_fractional": [["W", 0.1721, 0.6757, 0.0611], ["S", 0.8374, 0.341, 0.995], ["S", 0.8367, 0.3425, 0.1264], ["W", 0.3379, 0.0083, 0.0627], ["S", 0.0054, 0.677, 0.9959], ["S", 0.0051, 0.6728, 0.1282], ["W", 0.1716, 0.1751, 0.0635], ["S", 0.8398, 0.8424, 0.9993], ["S", 0.8381, 0.841, 0.13], ["W", 0.3403, 0.5084, 0.0609], ["S", 0.0042, 0.1725, 0.9969], ["S", 0.0049, 0.1784, 0.13], ["W", 0.5045, 0.8412, 0.0626], ["S", 0.1718, 0.5084, 0.9945], ["S", 0.1747, 0.5093, 0.1252], ["W", 0.5046, 0.3416, 0.062], ["S", 0.1701, 0.0077, 0.9971], ["S", 0.172, 0.0087, 0.1297], ["W", 0.6714, 0.6747, 0.0629], ["S", 0.337, 0.3393, 0.9957], ["S", 0.3392, 0.3433, 0.1285], ["W", 0.8383, 0.0091, 0.0646], ["S", 0.5077, 0.6769, 0.9957], ["S", 0.5046, 0.6744, 0.1284], ["W", 0.6705, 0.1749, 0.0621], ["S", 0.3393, 0.843, 0.9959], ["S", 0.3373, 0.8409, 0.1283], ["W", 0.8384, 0.509, 0.0612], ["S", 0.5042, 0.1744, 0.9959], ["S", 0.5051, 0.1758, 0.1285], ["W", 0.006, 0.8415, 0.0637], ["S", 0.6715, 0.5094, 0.9957], ["S", 0.6721, 0.508, 0.1283], ["W", 0.0045, 0.3414, 0.0613], ["S", 0.6723, 0.0084, 0.9975], ["S", 0.67, 0.0091, 0.1293], ["N", 0.5996, 0.2199, 0.3532], ["N", 0.6874, 0.9721, 0.6704], ["O", 0.4867, 0.3021, 0.8066], ["O", 0.7959, 0.9465, 0.89], ["O", 0.9236, 0.1645, 0.8173], ["O", 0.0474, 0.9419, 0.3266], ["O", 0.8842, 0.7897, 0.532], ["Zr", 0.4222, 0.0358, 0.5076], ["Be", 0.6487, 0.3667, 0.3172], ["O", 0.57, 0.4485, 0.3346], ["Be", 0.1479, 0.1098, 0.3125], ["O", 0.5927, 0.729, 0.7284], ["Zr", 0.4526, 0.136, 0.7469], ["Zr", 0.0746, 0.3157, 0.4138], ["Be", 0.8931, 0.344, 0.6209], ["O", 0.0223, 0.8548, 0.6587], ["N", 0.3448, 0.1641, 0.4663], ["O", 0.726, 0.2811, 0.6276], ["O", 0.7981, 0.5068, 0.738], ["O", 0.6767, 0.9857, 0.7904], ["Be", 0.3848, 0.8116, 0.4359], ["O", 0.044, 0.6781, 0.5386], ["Be", 0.7935, 0.369, 0.7623], ["O", 0.9214, 0.4024, 0.5556], ["O", 0.1766, 0.7486, 0.7007], ["Zr", 0.5847, 0.3469, 0.6009], ["Be", 0.0879, 0.4393, 0.5304], ["Zr", 0.4259, 0.6116, 0.4036], ["Zr", 0.8442, 0.1648, 0.7342], ["O", 0.1297, 0.1888, 0.2633], ["N", 0.4417, 0.1311, 0.5857], ["Zr", 0.809, 0.3547, 0.4814], ["Be", 0.5222, 0.4486, 0.7783], ["Be", 0.9037, 0.9399, 0.5065], ["Zr", 0.0549, 0.9713, 0.7539], ["Zr", 0.9535, 0.647, 0.6893], ["O", 0.2198, 0.8335, 0.313], ["N", 0.9511, 0.3753, 0.7444], ["Be", 0.845, 0.8449, 0.8694], ["Zr", 0.8455, 0.932, 0.3571], ["Zr", 0.2374, 0.1754, 0.5436], ["O", 0.7298, 0.6661, 0.2622], ["O", 0.9557, 0.0583, 0.7158], ["O", 0.422, 0.9595, 0.4053], ["O", 0.8273, 0.0343, 0.2892], ["O", 0.484, 0.8929, 0.3013], ["O", 0.4651, 0.6977, 0.629], ["Zr", 0.8461, 0.6164, 0.8219], ["Be", 0.8226, 0.7194, 0.5921], ["O", 0.1768, 0.9586, 0.5569], ["O", 0.0719, 0.8364, 0.4509], ["Be", 0.0842, 0.8358, 0.2991], ["O", 0.3964, 0.3557, 0.5953], ["Zr", 0.8849, 0.0011, 0.6297], ["O", 0.9297, 0.2261, 0.6413], ["O", 0.2065, 0.4118, 0.6578], ["O", 0.8738, 0.7322, 0.8879], ["O", 0.1427, 0.6386, 0.8097], ["N", 0.5116, 0.7669, 0.4639], ["O", 0.7103, 0.0076, 0.385], ["Zr", 0.9852, 0.239, 0.2647], ["Zr", 0.6982, 0.9987, 0.4772], ["N", 0.0094, 0.4435, 0.2371], ["N", 0.0583, 0.4636, 0.4624], ["Zr", 0.033, 0.4373, 0.8195], ["O", 0.8174, 0.8847, 0.4475], ["Be", 0.6433, 0.6163, 0.322], ["Zr", 0.6572, 0.0784, 0.3139], ["Zr", 0.2391, 0.9427, 0.6412], ["Zr", 0.1173, 0.6112, 0.2984], ["Zr", 0.0878, 0.6489, 0.4333], ["N", 0.836, 0.4234, 0.8408], ["O", 0.8246, 0.8619, 0.803], ["Be", 0.3527, 0.8612, 0.3473], ["Be", 0.9429, 0.5546, 0.5797], ["N", 0.3238, 0.6391, 0.2545], ["Zr", 0.3133, 0.2962, 0.6757], ["Zr", 0.4355, 0.7441, 0.5465], ["Be", 0.8357, 0.6058, 0.2642], ["O", 0.8906, 0.2004, 0.4657], ["O", 0.2853, 0.7974, 0.6025], ["O", 0.9877, 0.7615, 0.7671], ["Be", 0.2417, 0.7534, 0.7657], ["O", 0.0213, 0.1127, 0.3814], ["O", 0.2206, 0.5787, 0.5585], ["O", 0.1625, 0.3505, 0.8495], ["O", 0.6714, 0.3972, 0.5257], ["Be", 0.6203, 0.7766, 0.6581], ["O", 0.0135, 0.5256, 0.6404], ["Zr", 0.7627, 0.6647, 0.449], ["Be", 0.8369, 0.372, 0.2455], ["O", 0.1169, 0.0833, 0.8222], ["Be", 0.0463, 0.82, 0.5219], ["Be", 0.1952, 0.7137, 0.548], ["Zr", 0.5268, 0.8909, 0.7363], ["Be", 0.9744, 0.1657, 0.5171], ["O", 0.3754, 0.9228, 0.7788], ["Zr", 0.6066, 0.0717, 0.6193], ["O", 0.0978, 0.3038, 0.5485], ["O", 0.8544, 0.5485, 0.4481], ["N", 0.623, 0.1515, 0.4697], ["N", 0.2886, 0.6884, 0.3847], ["O", 0.5341, 0.6781, 0.3298], ["O", 0.2946, 0.8011, 0.4935], ["Be", 0.8013, 0.001, 0.8272], ["O", 0.2922, 0.3945, 0.4112], ["Be", 0.4364, 0.6023, 0.7341], ["O", 0.5062, 0.3075, 0.6887], ["O", 0.6694, 0.2078, 0.7483], ["Be", 0.691, 0.7356, 0.7774], ["O", 0.5584, 0.5282, 0.4412], ["O", 0.0402, 0.3557, 0.336], ["N", 0.5516, 0.9542, 0.5477], ["Zr", 0.1481, 0.036, 0.4217], ["Be", 0.0902, 0.2868, 0.6174], ["Be", 0.0724, 0.1899, 0.833], ["O", 0.7744, 0.7138, 0.3664], ["O", 0.4528, 0.9999, 0.6801], ["O", 0.7717, 0.2124, 0.2513], ["O", 0.1267, 0.1531, 0.6222], ["Be", 0.5509, 0.1183, 0.4072], ["O", 0.7615, 0.444, 0.27], ["O", 0.4035, 0.4513, 0.7425], ["Zr", 0.4417, 0.3169, 0.3975], ["N", 0.0691, 0.0905, 0.4896], ["O", 0.8268, 0.5863, 0.6121], ["O", 0.3462, 0.6764, 0.7343], ["O", 0.9943, 0.5726, 0.3618], ["O", 0.28, 0.1693, 0.354], ["Zr", 0.2345, 0.6112, 0.6535], ["N", 0.2558, 0.0861, 0.7109], ["O", 0.6469, 0.5872, 0.8025], ["N", 0.8388, 0.022, 0.5472], ["Be", 0.4576, 0.7408, 0.2944], ["O", 0.7497, 0.7824, 0.628], ["O", 0.9949, 0.6991, 0.2645], ["H", 0.6732, 0.6395, 0.2285], ["H", 0.3254, 0.6872, 0.2173], ["H", 0.0426, 0.4858, 0.1981], ["H", 0.3125, 0.5444, 0.2434], ["H", 0.7834, 0.3636, 0.8752], ["H", 0.5403, 0.3115, 0.8402], ["H", 0.2607, 0.3917, 0.858], ["H", 0.7901, 0.9861, 0.9253]]}, "structure_after_r2scan": {"lattice_angstrom": [[10.97, 0.0, 0.0], [-5.485, 9.5, 0.0], [0.0, 0.0, 23.605]], "sites_fractional": [["W", 0.1704, 0.672, 0.0605], ["S", 0.8359, 0.3378, 0.9944], ["S", 0.8362, 0.3387, 0.1268], ["W", 0.3368, 0.0054, 0.0617], ["S", 0.0044, 0.6731, 0.9944], ["S", 0.0042, 0.6702, 0.1278], ["W", 0.1702, 0.1717, 0.062], ["S", 0.8388, 0.8386, 0.9973], ["S", 0.8377, 0.8383, 0.1292], ["W", 0.3387, 0.5049, 0.0601], ["S", 0.0031, 0.1704, 0.9953], ["S", 0.0035, 0.1738, 0.1285], ["W", 0.5033, 0.8379, 0.0617], ["S", 0.1706, 0.5051, 0.9937], ["S", 0.1731, 0.5054, 0.1253], ["W", 0.5036, 0.3382, 0.0613], ["S", 0.1698, 0.0048, 0.9954], ["S", 0.1709, 0.0058, 0.1289], ["W", 0.6711, 0.672, 0.0617], ["S", 0.3366, 0.3365, 0.9944], ["S", 0.3376, 0.3394, 0.1278], ["W", 0.8367, 0.0051, 0.0628], ["S", 0.506, 0.6732, 0.9945], ["S", 0.5037, 0.6707, 0.1277], ["W", 0.6692, 0.1719, 0.0617], ["S", 0.3377, 0.8395, 0.9948], ["S", 0.3361, 0.8377, 0.1279], ["W", 0.8376, 0.5058, 0.0606], ["S", 0.503, 0.1715, 0.9949], ["S", 0.5033, 0.1722, 0.1284], ["W", 0.0048, 0.8383, 0.0624], ["S", 0.6702, 0.5056, 0.9946], ["S", 0.671, 0.5046, 0.1276], ["W", 0.0033, 0.3383, 0.0606], ["S", 0.6694, 0.0055, 0.9963], ["S", 0.6689, 0.005, 0.1288], ["N", 0.5933, 0.2297, 0.3589], ["N", 0.6845, 0.9702, 0.6716], ["O", 0.4954, 0.3058, 0.8069], ["O", 0.791, 0.943, 0.8896], ["O", 0.9146, 0.1631, 0.8175], ["O", 0.0479, 0.9401, 0.3289], ["O", 0.8878, 0.7938, 0.5311], ["Zr", 0.4191, 0.0346, 0.5101], ["Be", 0.6468, 0.3715, 0.3181], ["O", 0.5645, 0.4519, 0.332], ["Be", 0.1412, 0.1117, 0.3139], ["O", 0.5901, 0.7279, 0.7297], ["Zr", 0.453, 0.1396, 0.7463], ["Zr", 0.084, 0.3141, 0.4197], ["Be", 0.8911, 0.3426, 0.6205], ["O", 0.0165, 0.8609, 0.6522], ["N", 0.346, 0.16, 0.4652], ["O", 0.7253, 0.2815, 0.6283], ["O", 0.8063, 0.5109, 0.7365], ["O", 0.6635, 0.9828, 0.7913], ["Be", 0.3897, 0.8125, 0.4366], ["O", 0.0456, 0.6806, 0.5391], ["Be", 0.7932, 0.3691, 0.7598], ["O", 0.9212, 0.403, 0.5556], ["O", 0.1715, 0.7525, 0.7009], ["Zr", 0.5903, 0.3543, 0.601], ["Be", 0.0898, 0.4422, 0.5317], ["Zr", 0.4311, 0.6122, 0.4052], ["Zr", 0.8376, 0.1605, 0.733], ["O", 0.122, 0.184, 0.2614], ["N", 0.4373, 0.1287, 0.5879], ["Zr", 0.8089, 0.3519, 0.4807], ["Be", 0.532, 0.4526, 0.7784], ["Be", 0.9084, 0.9434, 0.5043], ["Zr", 0.0562, 0.9812, 0.7541], ["Zr", 0.9505, 0.6535, 0.686], ["O", 0.2215, 0.8329, 0.3157], ["N", 0.9518, 0.3724, 0.7418], ["Be", 0.8464, 0.8476, 0.8655], ["Zr", 0.8421, 0.9271, 0.355], ["Zr", 0.2406, 0.183, 0.5409], ["O", 0.7336, 0.6698, 0.2617], ["O", 0.9577, 0.0649, 0.7147], ["O", 0.4297, 0.9605, 0.4051], ["O", 0.8134, 0.0229, 0.2889], ["O", 0.482, 0.8915, 0.3012], ["O", 0.4621, 0.7006, 0.6317], ["Zr", 0.8686, 0.6201, 0.8207], ["Be", 0.8234, 0.7231, 0.5908], ["O", 0.1788, 0.9636, 0.5539], ["O", 0.0755, 0.8398, 0.4511], ["Be", 0.086, 0.8336, 0.3013], ["O", 0.4007, 0.3592, 0.5939], ["Zr", 0.8861, 0.998, 0.6292], ["O", 0.929, 0.2251, 0.6398], ["O", 0.2057, 0.4109, 0.6582], ["O", 0.8839, 0.7399, 0.8836], ["O", 0.1024, 0.6431, 0.8084], ["N", 0.5162, 0.7672, 0.466], ["O", 0.7143, 0.0111, 0.3865], ["Zr", 0.9837, 0.236, 0.2779], ["Zr", 0.6993, 0.9996, 0.4781], ["N", 0.0093, 0.4357, 0.2414], ["N", 0.066, 0.4667, 0.4636], ["Zr", 0.029, 0.4349, 0.8158], ["O", 0.8251, 0.8888, 0.4452], ["Be", 0.6456, 0.6194, 0.3215], ["Zr", 0.6482, 0.0753, 0.3193], ["Zr", 0.2384, 0.9489, 0.6389], ["Zr", 0.1207, 0.6075, 0.3022], ["Zr", 0.0928, 0.6506, 0.4354], ["N", 0.8321, 0.414, 0.8381], ["O", 0.8207, 0.869, 0.801], ["Be", 0.3536, 0.8579, 0.3488], ["Be", 0.9419, 0.5543, 0.5787], ["N", 0.3276, 0.6336, 0.2571], ["Zr", 0.3153, 0.2997, 0.6748], ["Zr", 0.4362, 0.7456, 0.5482], ["Be", 0.8395, 0.6092, 0.2663], ["O", 0.8909, 0.2025, 0.4669], ["O", 0.2846, 0.802, 0.6034], ["O", 0.9818, 0.7725, 0.7612], ["Be", 0.2166, 0.7663, 0.7681], ["O", 0.0207, 0.1221, 0.3714], ["O", 0.2199, 0.5811, 0.5616], ["O", 0.1594, 0.3512, 0.8468], ["O", 0.6663, 0.3871, 0.5251], ["Be", 0.62, 0.7813, 0.6595], ["O", 0.0108, 0.5286, 0.6404], ["Zr", 0.7699, 0.6676, 0.448], ["Be", 0.839, 0.3724, 0.2515], ["O", 0.1096, 0.0837, 0.8247], ["Be", 0.049, 0.823, 0.5212], ["Be", 0.1962, 0.7154, 0.5497], ["Zr", 0.5129, 0.881, 0.7381], ["Be", 0.9753, 0.1684, 0.5176], ["O", 0.3607, 0.9156, 0.7802], ["Zr", 0.6025, 0.0711, 0.6218], ["O", 0.1016, 0.3067, 0.5485], ["O", 0.859, 0.5499, 0.4517], ["N", 0.6239, 0.1485, 0.4717], ["N", 0.2953, 0.6912, 0.3854], ["O", 0.5454, 0.6898, 0.3323], ["O", 0.2974, 0.8009, 0.4943], ["Be", 0.7913, 0.9977, 0.8264], ["O", 0.2995, 0.3977, 0.4161], ["Be", 0.4358, 0.5987, 0.7342], ["O", 0.5068, 0.307, 0.6886], ["O", 0.6696, 0.2101, 0.7467], ["Be", 0.6945, 0.7339, 0.7763], ["O", 0.5681, 0.5287, 0.4406], ["O", 0.0615, 0.3757, 0.3424], ["N", 0.5533, 0.9551, 0.5497], ["Zr", 0.1491, 0.037, 0.419], ["Be", 0.0905, 0.2856, 0.6172], ["Be", 0.0634, 0.1897, 0.8334], ["O", 0.7805, 0.7112, 0.3651], ["O", 0.449, 0.9977, 0.6825], ["O", 0.7714, 0.2148, 0.261], ["O", 0.1303, 0.1542, 0.6206], ["Be", 0.5456, 0.1214, 0.4112], ["O", 0.7631, 0.447, 0.2723], ["O", 0.4083, 0.4499, 0.7434], ["Zr", 0.4485, 0.3156, 0.3961], ["N", 0.0742, 0.1048, 0.484], ["O", 0.8204, 0.5837, 0.6095], ["O", 0.3376, 0.6628, 0.7355], ["O", 0.9963, 0.5767, 0.3643], ["O", 0.2792, 0.1735, 0.3532], ["Zr", 0.2309, 0.6113, 0.6556], ["N", 0.2556, 0.0902, 0.7111], ["O", 0.6607, 0.5896, 0.8012], ["N", 0.8455, 0.0225, 0.5468], ["Be", 0.4612, 0.7414, 0.2958], ["O", 0.7445, 0.7805, 0.6268], ["O", 0.9986, 0.6988, 0.2654], ["H", 0.6751, 0.6386, 0.2284], ["H", 0.3253, 0.6772, 0.2193], ["H", 0.0432, 0.4721, 0.2018], ["H", 0.3152, 0.5377, 0.2476], ["H", 0.7748, 0.3447, 0.8692], ["H", 0.5588, 0.3186, 0.8375], ["H", 0.2594, 0.3878, 0.8475], ["H", 0.8084, 0.9961, 0.9237]]}, "definitions": "The barrier for holes is the channel's valence edge less the insulator's, and that for electrons is the insulator's conduction edge less the channel's. By our own rule, the glass's valence edge passes over one filled level for every 20 anions, which in oxides usually puts it 0.2 to 0.7 eV under the highest, and with nitrogen can put it further. Its conduction edge passes over up to as many empty levels that are spread over fewer than ten atoms.", "run_times": ["r²SCAN and HSE06 on the channel in our DFT code, 2 runs (3 to 12 atoms): 22 to 28 s each on 16 vCPUs (AMD EPYC, Intel Xeon).", "melt, quench and vibrations of the glass with PET-MAD, 6 runs (118 atoms): 1,727 to 2,788 s each on 4 vCPUs (AMD EPYC).", "r²SCAN relaxation of the glass in our DFT code, 6 runs (118 atoms): 115 to 285 s each on 16 vCPUs (AMD EPYC, Intel Xeon).", "levels of the glass in our DFT code, once with HSE06 and twice with dielectric-dependent PBE0, 6 runs (118 atoms): 166 to 316 s each on 16 vCPUs (AMD EPYC, Intel Xeon).", "melt and quench of the film with PET-MAD, 16 runs (144 atoms): 1,504 to 3,617 s each on 4 vCPUs (AMD EPYC, Intel Xeon).", "relaxation of the sheet on the film with PET-MAD and D3, 16 runs (180 atoms): 311 to 709 s each on 4 vCPUs (AMD EPYC, Intel Xeon).", "r²SCAN+rVV10 relaxation of the stack in our DFT code, 16 runs (180 atoms): 58 to 144 s each on 16 vCPUs (AMD EPYC, Intel Xeon)."]}